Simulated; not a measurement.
{"formula": "K2LiInBi2", "space_group": "Ibam", "property": "refractive index and optical absorption", "method": {"name": "r²SCAN+rVV10 by independent particles, moved to HSE06's gap, without excitons, local fields, phonons or spin–orbit coupling", "program": "dft", "known_error": "In our test on PbTe, whose gap spin–orbit coupling nearly closes, this method falsely made it a solar cell of 28% efficiency."}, "notes": ["If p, d or f levels of Bi form a band edge, spin–orbit coupling mixes them, which can brighten a weak or forbidden transition, though not one that parity forbids, and can shrink the spread between polarisations.", "The onsets share the error of HSE06's gap. In our tests on 56 compounds of Tl, Pb or Bi, HSE06 without spin–orbit coupling missed the measured gap by 0.5 eV on average, and was usually too wide.", "Coordinates of k are in the reciprocal axes of the conventional cell.", "The remaining notes are on the crystal's structure and ground state.", "Without spin–orbit coupling, the gap in r²SCAN+rVV10 of a compound of Pb, Bi or Po can be far wider than the real one, as it is in PbTe and Bi₂Te₃.", "With spin–orbit coupling a gap in r²SCAN+rVV10 is usually too narrow, so it needn't be nearer the real one than the gap without."], "caution": "Some of these results are doubtful; see the notes after them.", "structure": {"cell": {"a": 6.879, "b": 16.38, "c": 7.041}, "sites": [["K", "8j", 0.2469, 0.1695, 0], ["Li", "4a", 0, 0, 0.25], ["In", "4b", 0.5, 0, 0.25], ["Bi", "8j", 0.2468, 0.3954, 0]], "relaxed_in": "r²SCAN+rVV10", "starting_structure": "a calculated one from the Alexandria database"}, "values": {"refractive_index_at_long_wavelengths": 3.25, "electronic_permittivity": 10.6, "refractive_index_at_589_nm": 3.46, "refractive_index_at_589_nm_by_polarisation": {"along a": 3.29, "along b": 3.63, "along c": 3.56}, "birefringence_at_long_wavelengths": 0.345, "birefringence_at_589_nm": 0.34, "abbe_number": null, "onset_of_direct_absorption_at_1_per_μm_eV": 0.96, "onset_above_band_gap_eV": 0.3, "onset_of_direct_absorption_at_10_per_μm_eV": 1.64, "direct_absorption_at_589_nm_per_μm": 35, "efficiency_of_an_ideal_solar_cell_0.5_μm_thick_by_direct_absorption_percent": 17.2}, "ground_state": {"method": "r²SCAN+rVV10", "program": "dft", "energy_above_hull_meV_per_atom": 0, "magnetic_order": "none"}, "notes_on_the_results": {"notes": ["Spin–orbit coupling takes much of HSE06's gap, so this spectrum, which lacks it, may be far from the real one.", "Every transition is moved up by 0.24 eV, which makes the least direct gap 0.69 eV, as in HSE06. The band gap in HSE06 is 0.66 eV, and without phonons nothing is absorbed between the two.", "The transition across r²SCAN+rVV10's least direct gap, at the zone-boundary point k = (0, 1, 0), is forbidden or nearly so: its Kane energy 2|p|²/m is under 0.01 eV. The first transition at that point whose mean Kane energy is 1 eV or more lies 1.32 eV higher.", "Some polarisation reaches 1 per μm at 0.86 eV, and at 1.26 eV all of them do, a spread of 0.40 eV. By axis, it is first reached at 0.86 eV along a, 1.26 eV along b and 0.97 eV along c.", "Up to 8 eV, the mean ε₂, smoothed by 0.1 eV, has peaks of 11 at 2.0 eV, 11 at 2.8 eV and 14 at 3.9 eV.", "Light of 589 nm lies above the direct gap, so the index there is the real part of a complex one, which we haven't tested and which can change fast with the wavelength. The mean index doesn't rise from 656 nm to 486, where it is 3.98 and 3.36, so it has no Abbe number.", "Sunlight (AM1.5G) offers 61.1 mA/cm² above the band gap of 0.66 eV, of which a film 500 nm thick on a mirror, with no reflection at its front, absorbs 49.0. With only the radiative loss of a perfect absorber with that gap, a film's efficiency would be 17.2%.", "Spin–orbit coupling, which is left out, leaves little or no band gap, and may move the onsets too. A solar cell's efficiency could be far from this one.", "The remaining notes are on the crystal's structure and ground state.", "Spin–orbit coupling takes the ground state's density of states at the Fermi level from 0.00 to 0.03 per eV per atom."]}, "run_times": {"this_property": ["HSE06 single point with band energies (12 atoms, 48 k-points, bands at 1 k-point): 24 s on 16 vCPUs (Intel Xeon).", "r²SCAN+rVV10 single point with independent-particle optics (12 atoms, 75 k-points, 133 bands, k·p interpolation between the k-points): 49 s on 4 vCPUs (AMD EPYC).", "r²SCAN+rVV10 single point with independent-particle optics (12 atoms, 75 k-points, 1 k-point for the optics, 17 empty bands): 24 s on 4 vCPUs (AMD EPYC).", "Together these used 11 vCPU-minutes."]}}